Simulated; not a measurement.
{"formula": "GeSi", "space_group": "F-43m", "property": "point defect", "of": {"defect": "In on Si's site"}, "method": {"name": "HSE06 supercell at one k-point, with the atoms relaxed from where r²SCAN left them after a search in PBEsol, and corrected for its size, with r²SCAN's changes of energy in a larger supercell of 128 atoms", "program": "VASP 6.6.1, with our DFT code for the band gap and the permittivities, our DFT code for the step to the valence-band top, and pydefect 0.10.1 for the correction", "known_error": "Only two deep acceptors' levels were checked, which were 0.06 and 0.13 eV deeper than measured; those tests had no larger supercell and no relaxation in the hybrid. This method failed a later check on impurities of many sorts, though it would have passed without the cases in Ge. It missed 11 of 52 measured levels, and we allowed at most a fifth. With each missed one put at a band edge, it was off by 17% of the gap on average, and a guess of mid-gap by 24%. That leaves out 54 more, which it hadn't settled or hadn't been run for. Of the 33 in hosts other than Ge it missed 2, and was off by 9%, against that guess's 24%. Any check of this hybrid's levels against measurement, here or in the notes, used r²SCAN's step from the supercell's highest filled level to the valence-band top. None was repeated with the hybrid's own step, which is used here. That step is calculated in our DFT code, and is taken to be the same in VASP."}, "notes": ["Charges from +1 to −1 were calculated, in a supercell of 54 atoms whose images lie 11.8 Å apart. There, at one mean-value k-point, away from Γ, VASP relaxed eight defect structures with PBEsol, and then, with r²SCAN, the best at each charge that the defect held. A relaxation stops, often at its first step in the second functional, once it is predicted to gain under 4 meV more in the first or 8 meV in the second, and that gain is counted. One that runs out of steps may have up to 50 meV left. The size correction (after Kumagai and Oba) uses a static permittivity of 13.0.", "This In has no valence electron left to give once the defect's charge is −1, so at +1 the further holes are on the host's atoms. Only the nearest neighbours are listed, so longer bonds may be left out."], "caution": "Some of these results are doubtful; see the notes after them.", "structure": {"cell": {"a": 5.545}, "sites": [["Ge", "4a", 0, 0, 0], ["Si", "4c", 0.25, 0.25, 0.25]], "relaxed_in": "r²SCAN", "starting_structure": "a calculated one from the Materials Project"}, "values": {"host_band_gap_eV": 1.1, "stable_charges": [0, -1], "further_charges_may_be_stable": true, "transition_levels": [{"charges": "0/-1", "above_valence_band_eV": null, "below_conduction_band_eV": null}]}, "ground_state": {"method": "r²SCAN", "program": "our DFT code", "energy_above_hull_meV_per_atom": 13, "magnetic_order": "none"}, "notes_on_the_results": {"notes": ["VASP then relaxed the perfect cell and three of the defect's structures in HSE06, on the same lattice. The perfect cell's atoms hardly moved. The valence-band top is the perfect cell's highest level, moved by HSE06's own step from its k-point to the true top, and the gap of 1.1 eV is HSE06's by our DFT code. The step from the perfect cell's highest filled level to the valence-band top is 0.26 eV, by two HSE06 runs in our DFT code on r²SCAN's structures: the perfect supercell at its one k-point, and the crystal's own cell on a k-mesh. Having only one k-point shifts that level, usually downwards through the exact exchange, and counting the step from it cancels that error.", "A carrier is widely spread in the hybrid. In so small a cell its exchange with itself and the size correction then make its level too deep, so that isn't settled. In our tests such acceptors came out 0.15 to 0.35 eV deeper than measured.", "A charge of +1 isn't counted, since its last carriers are probably the band's own, which only so small a cell holds near the defect.", "With r²SCAN, VASP also relaxed the states that are stable or nearly so in a larger supercell, of 128 atoms whose images lie 15.7 Å apart, and corrected them likewise. That changed their energies by 0.00 eV at +1, −0.02 eV at 0 and −0.10 eV at −1. HSE06 wasn't run in that cell, and its energies at those charges are given the same changes.", "As the Fermi level rises through the gap, the defect's charge seems to go from +1 to 0, then −1. (+1/0) isn't settled, and came out 0.04 eV above the valence-band top and 1.05 eV below the conduction-band bottom. (0/−1) isn't settled, and came out 0.23 eV above the valence-band top and 0.86 eV below the conduction-band bottom.", "Counting from the valence-band top, the study from r²SCAN's energies, in the same gap, has (0/−1) at 0.15 eV.", "At a charge of −1, it has 4 Ge at 2.53 Å, where Si had 4 Ge at 2.40 Å. At a charge of 0, with one unpaired electron and 50% of the atoms' spin on three Ge and one In, it has 4 Ge at 2.52 to 2.58 Å, where Si had 4 Ge at 2.40 Å. At a charge of +1, it has 4 Ge at 2.51 to 2.63 Å, where Si had 4 Ge at 2.40 Å.", "The defect's own relaxation in HSE06 gained 0.01 eV at +1, 0.00 eV at 0 and 0.00 eV at −1. At a charge of +1 and 0 a carrier has a wide orbital, which in so small a cell gains up to 0.11 eV too much by exchange with itself, so it may be bound that much less.", "The following capture's numbers are only for information, and aren't settled, since its level isn't. At a charge of 0 the defect can capture an electron from the conduction-band bottom, which frees 0.86 eV. The atoms then move, by 1.1 amu^½ Å in mass-weighted distance, and give 0.12 eV to phonons, so the emission peaks at 0.74 eV. By the forces that set off that motion, the phonons' mean energy is 38 meV, and so the Huang–Rhys factor is 3.3. That makes the band 0.16 eV wide at half its height in the cold, and 0.21 eV at 300 K. The two states' parabolas cross 1.1 eV up, which is the classical barrier to capture without light. Any error in HSE06's gap passes into these energies.", "Another form of this crystal is 5 meV per atom lower, so this one may be unstable to a distortion that this supercell can't hold.", "The functionals r²SCAN, HSE06 and DD-RSH-CAM agree that this defect can turn negative (an acceptor level), and that it is stable at a charge of 0 and −1. A level counts here however deep it is, and needn't dope the crystal. Further charges may be stable in HSE06 and DD-RSH-CAM. No level has a value in two of them. These results aren't independent: each hybrid starts from r²SCAN's structures and spins and tries no other charge, and r²SCAN takes HSE06's band edges.", "The remaining notes are on the crystal's structure and ground state.", "At its size, the gap in r²SCAN is typically 20 to 40% too narrow, by our tests, and can be under half the real one."]}, "run_times": {"this_property": ["Our DFT code, r²SCAN single point (2 atoms, 6×6×6 k-mesh): 2 s on 4 vCPUs (AMD EPYC 9R05).", "Our DFT code, HSE06 single point with band energies (2 atoms, 7×7×7 k-mesh, bands at 3 k-points): 6 s on 16 vCPUs (AMD EPYC).", "Our DFT code, r²SCAN single point with band energies (2 atoms, 432 k-points, bands at 4 k-points): 3 s on 4 vCPUs (Intel Xeon 6975P-C).", "Our DFT code, r²SCAN DFPT Γ-point phonons, permittivity and Born charges with their ground state (2 atoms, 7×7×7 k-mesh, 10×10×10 k-mesh for the density and further k-points of its own for the field's response): 12 s on 4 vCPUs (Intel Xeon 6975P-C).", "pydefect, finite-size charge corrections, 17 runs: 2 to 3 s each on 4 vCPUs (AMD EPYC), summing to 38 s.", "Our DFT code, HSE06 single point of the perfect supercell for the step to the valence-band top (54 atoms, 1 k-point): 18 s on 16 vCPUs (Intel Xeon).", "Our DFT code, HSE06 single point with band edges for the step to the valence-band top (2 atoms, 576 k-points): 9 s on 16 vCPUs (Intel Xeon).", "Its runs, timed or not, include those on the perfect crystal, and the semilocal search for the defect's structures."]}}